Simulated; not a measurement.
{"formula": "AgNb3O8", "space_group": "Ibam", "property": "Seebeck coefficient against doping and temperature", "of": {"carriers": "electrons"}, "method": {"name": "Boltzmann equation at a constant relaxation time, on HSE06's bands with spin–orbit coupling, as our own script fitted them to its levels and r²SCAN's", "program": "The DFT code and BoltzTraP2 26.3.1", "known_error": "In our only tests with gaps over 1 eV in r²SCAN, on three oxides and TiCoSb, whose gaps reach 2.2 eV, it fell short of all 14 measured coefficients, typically by a third."}, "notes": ["BoltzTraP2 interpolated the bands from 134 k-points that symmetry leaves distinct, and misses further points near the edges by about 1 meV.", "Each mass is that of one parabolic band with as many electrons and the same conductivity or Seebeck coefficient.", "The values without an axis are for grains of all orientations side by side.", "While one sign of carrier conducts, the coefficient depends on how the relaxation time changes with energy, and not on its length. The second set of values has scattering in proportion to the density of states, which in doped crystals missed measurements by more, nearly always falling short, and sometimes had the wrong sign.", "The highest power factor is sought among the dopings of 10¹⁷ to 10²¹ per cm³ that give the coefficient the carriers' own sign, and leave the Fermi level within 0.5 eV of the gap.", "Doping only moves the Fermi level in the static crystal's bands, which is crude at 10²¹ per cm³. Phonon drag and polarons are left out, and whether the crystal can be so doped or so heated isn't calculated.", "The remaining notes are on the crystal's structure and ground state.", "The measured crystal that matches it was made under high pressure, and may be only metastable at normal pressure.", "A real form can lie above another if it is made at high pressure or temperature. DFT can also misrank two forms, as r²SCAN puts rutile above anatase, and hcp Co above bcc.", "r²SCAN puts Cu's and Ag's filled d levels too high, so such a compound's gap is typically 0.8 to 1.5 eV too narrow, and can close."], "values": {"net_doping_per_cm3": [1e+18, 1e+19, 1e+20, 1e+21], "seebeck_coefficient_microvolt_per_K": {"300 K": [-611, -413, -218, -61], "600 K": [-684, -486, -289, -107], "900 K": [-724, -526, -328, -136]}, "seebeck_coefficient_with_scattering_by_density_of_states_microvolt_per_K": {"300 K": [-583, -385, -193, -40], "600 K": [-652, -454, -257, -74], "900 K": [-690, -491, -293, -101]}, "seebeck_coefficient_by_axis_microvolt_per_K": {"a": {"300 K": [-606, -408, -212, -51], "600 K": [-673, -474, -277, -90], "900 K": [-708, -510, -312, -117]}, "b": {"300 K": [-616, -418, -222, -69], "600 K": [-693, -494, -298, -118], "900 K": [-735, -536, -339, -147]}, "c": {"300 K": [-627, -429, -235, -81], "600 K": [-713, -515, -318, -135], "900 K": [-757, -559, -361, -167]}}, "conductivity_over_relaxation_time_1e18_per_ohm_m_s": {"300 K": [0.017, 0.17, 1.7, 15], "600 K": [0.016, 0.16, 1.6, 14], "900 K": [0.014, 0.14, 1.4, 13]}, "conductivity_over_relaxation_time_by_axis_1e18_per_ohm_m_s": {"a": {"300 K": [0.031, 0.31, 3.0, 25], "600 K": [0.027, 0.27, 2.7, 22], "900 K": [0.023, 0.23, 2.3, 19]}, "b": {"300 K": [0.013, 0.13, 1.3, 12], "600 K": [0.013, 0.13, 1.3, 12], "900 K": [0.012, 0.12, 1.2, 11]}, "c": {"300 K": [0.0065, 0.065, 0.66, 7.7], "600 K": [0.0072, 0.072, 0.73, 8.1], "900 K": [0.0075, 0.075, 0.76, 7.9]}}, "fermi_level_above_the_conduction_band_bottom_eV": {"300 K": [-0.12, -0.06, 0.0, 0.14], "600 K": [-0.3, -0.18, -0.05, 0.13], "900 K": [-0.49, -0.31, -0.13, 0.1]}, "conductivity_mass_in_electron_masses": {"300 K": [1.7, 1.7, 1.7, 1.9], "600 K": [1.8, 1.8, 1.8, 2.0], "900 K": [2.0, 2.0, 2.0, 2.2]}, "seebeck_mass_in_electron_masses": {"300 K": [2.5, 2.5, 2.4, 2.1], "600 K": [2.2, 2.2, 2.2, 1.9], "900 K": [2.0, 2.0, 2.0, 1.8]}, "highest_power_factor_over_relaxation_time_1e10_W_per_m_K2_s": {"300 K": 8.6, "600 K": 18, "900 K": 25}, "doping_at_that_power_factor_per_cm3": {"300 K": 2e+20, "600 K": 5e+20, "900 K": 6e+20}, "seebeck_coefficient_at_that_power_factor_microvolt_per_K": {"300 K": -162, "600 K": -163, "900 K": -176}, "gap_of_these_bands_eV": 3.0}, "structure": {"cell": {"a": 7.396, "b": 10.359, "c": 7.048}, "sites": [["Ag", "4a", 0, 0, 0.25], ["Nb", "4b", 0.5, 0, 0.25], ["Nb", "8j", 0.2453, 0.2338, 0], ["O", "8j", 0.0124, 0.1684, 0], ["O", "8j", 0.1097, 0.5744, 0], ["O", "16k", 0.1924, 0.3581, 0.1994]], "relaxed_in": "r²SCAN", "starting_structure": "a measured one from the Crystallography Open Database"}, "ground_state": {"method": "r²SCAN", "program": "dft", "energy_above_hull_meV_per_atom": 9, "magnetic_order": "none"}, "notes_on_the_results": {"notes": ["The bands are r²SCAN's, corrected by a fit to HSE06's own levels at 36 k-points. Near the edges the fit misses a point that is left out of it by about 2 meV, on average.", "The bands have a gap of 3.00 eV, against a gap of 1.86 eV in r²SCAN with spin–orbit coupling.", "Within 0.3 eV of their bottom, the conduction bands have minima at the zone-boundary point k = (0, 1, 0) (one valley). Here k is in the reciprocal axes of the conventional cell. Valleys with a barrier of under 15 meV between them count as one.", "The remaining notes are on the crystal's structure and ground state.", "The crystal lies 9 meV per atom above another structure of this formula, one built by analogy with a form of AgTa₃O₈, in space group P2_1/c."]}, "run_times": {"this_property": ["r²SCAN+SOC single point with band energies, 5 runs (24 atoms, 45 k-points): from 16 s (bands at 6 k-points) to 45 s (bands at 53 k-points) on 16 vCPUs (AMD EPYC), summing to 2.6 min.", "Gaussian-process model of a hybrid's correction to the bands, 3 runs: 1 to 2 s each on 4 vCPUs (Intel Xeon), summing to 5 s.", "HSE06+SOC single point with band energies, 4 runs (24 atoms, 16 k-points, light settings): from 71 s to 2.3 min (both of those: bands at 9 k-points) on 32 vCPUs (AMD EPYC), summing to 6.1 min.", "BoltzTraP2, band interpolation and Boltzmann transport (24 atoms, 15 bands, 134 irreducible k-points): 5 s on 4 vCPUs (Intel Xeon).", "BoltzTraP2, band interpolation and search for valleys (24 atoms, 15 bands, 134 irreducible k-points): 2 s on 4 vCPUs (Intel Xeon).", "Together these used 4.0 vCPU-hours."]}}